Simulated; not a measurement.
{"formula": "Yb2S3", "space_group": "Pnma", "property": "Bader charges", "method": {"name": "r²SCAN, with Bader's analysis of the density", "program": "our DFT code", "known_error": "In our tests on over 100 crystals, our DFT code's and VASP's mean charges of an element differed by 0.01 e in the median, and by about 0.3 e at most, in perchlorates, where our DFT code's match a calculation with all the electrons."}, "notes": ["Sites are numbered by element in the order of the structure's list, and are given only where an element's atoms differ by 0.05 e or more.", "A Bader charge is not an oxidation state: in a salt it's usually smaller, and in an alloy it also counts how the atoms share the space.", "Our own script averages the atoms' charges, and gives any maximum of the density on a bond between two like atoms of a non-metal or metalloid to those atoms.", "Electrons between the atoms, as in an electride, count as an atom's unless the density has a maximum there.", "The values leave out spin–orbit coupling.", "The remaining notes are on the crystal's structure and ground state.", "r²SCAN binds trivalent Yb too weakly, by about 0.6 eV for each Yb atom beyond its usual error, and divalent YbCl₂ by 0.4, in our tests against measurement. It also puts Yb's filled 4f levels too high, which narrows the gap of a compound of divalent Yb or closes it.", "r²SCAN can give a metal moments that are too large, or that the real one lacks, and can choose the wrong order."], "caution": "The crystal's structure or ground state is in some doubt; see the notes after the results.", "structure": {"cell": {"a": 10.541, "b": 3.834, "c": 10.369}, "sites": [["Yb", "4c", -0.0065, 0.25, 0.1875], ["Yb", "4c", 0.3128, 0.25, -0.0044], ["S", "4c", 0.0478, 0.25, 0.6298], ["S", "4c", 0.2306, 0.25, 0.3062], ["S", "4c", 0.3783, 0.25, 0.557]], "relaxed_in": "r²SCAN", "starting_structure": "a calculated one from the Materials Project"}, "values": {"mean_charges_e": {"Yb": 1.83, "S": -1.22}, "charges_of_unlike_sites_e": {"S1": -1.29, "S2": -1.16, "S3": -1.21}, "mean_basin_volumes_Å3": {"Yb": 14.3, "S": 25.4}}, "ground_state": {"method": "r²SCAN", "program": "our DFT code", "energy_above_hull_meV_per_atom": 77, "magnetic_order": "antiferromagnetic", "kind_of_order_is_decided_in_this_method": false}, "notes_on_the_results": {"notes": ["The remaining notes are on the crystal's structure and ground state.", "The crystal's relaxation moved far from the starting structure.", "The magnetic order is undecided, since the lowest states are too close to rank with confidence.", "With an open 4f shell on Yb, the crystal may really have a gap: in our tests r²SCAN left none in NaYbS₂, to which HSE06 gave 2.2 eV."]}, "run_times": {"this_property": ["Our DFT code, r²SCAN single point with Bader charges (40 atoms, 120 k-points, spin-polarised): 17 min on 16 vCPUs (AMD EPYC)."]}}